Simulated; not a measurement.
{"formula": "NbIBr3Cl", "space_group": "P-1", "property": "relaxed structure and formation energy", "method": {"name": "r²SCAN+rVV10", "program": "dft", "known_error": "On crystals of molecules or chains in our tests, it missed measured formation enthalpies by 0.07 eV per atom and volumes by 3% on average. Its competing phases and elements may have used any of our builds. Put on one zero, their energies agreed within 0.13 meV per atom in nine of ten, but about one magnetic run in fifty ended in another state."}, "notes": ["The values with spin–orbit coupling rest on a further run, with no atom moved. All the others leave it out.", "The hull is built from a list of measured and predicted phases of these elements, in the same method. Most of those were relaxed by a learned potential and then loosely by DFT, which in a few left the potential's cell as it was.", "In our tests the cohesive energies of 22 transition metals missed by 0.4 eV per atom on average, and a compound carries its elements' errors in proportion.", "The cohesive energy is relative to free atoms, and not to free molecules.", "A label such as Br1 counts that element's sites, in the structure's order.", "The formation energy is relative to bcc Nb, solid I₂, solid Br₂ and Cl₂ molecules.", "Our list of phases has no other structure of this formula, so none was compared.", "With spin–orbit coupling a gap in r²SCAN+rVV10 is usually too narrow, so it needn't be nearer the real one than the gap without."], "caution": "Some of these results are doubtful; see the notes after them.", "structure": {"cell": {"a": 6.475, "b": 7.057, "c": 9.781, "alpha": 107.99, "beta": 91.71, "gamma": 113.83}, "sites": [["Nb", "2i", 0.0988, 0.2171, 0.2164], ["I", "2i", 0.4652, 0.597, 0.3348], ["Br", "2i", 0.0817, 0.8127, 0.5716], ["Br", "2i", 0.1329, 0.6193, 0.8632], ["Br", "2i", 0.2458, 0.179, 0.9557], ["Cl", "2i", 0.2861, 0.0059, 0.2427]], "relaxed_in": "r²SCAN+rVV10", "before_relaxation": {"source": "a calculated one from the Open Quantum Materials Database", "space_group": "P-1", "cell": {"a": 6.937, "b": 7.482, "c": 10.111, "alpha": 109.06, "beta": 91.65, "gamma": 113.67}, "sites": [["Nb", "2i", 0.0995, 0.2131, 0.2164], ["I", "2i", 0.4472, 0.5762, 0.328], ["Br", "2i", 0.0678, 0.8189, 0.5772], ["Br", "2i", 0.12, 0.6285, 0.8543], ["Br", "2i", 0.223, 0.1677, 0.9557], ["Cl", "2i", 0.2822, 0.0169, 0.2389]]}}, "values": {"formation_energy_eV_per_atom": -1.017, "energy_above_hull_meV_per_atom": 9, "cohesive_energy_eV_per_atom": 3.35, "band_gap_eV": 1.62, "gap_is_direct": false, "least_direct_gap_eV": 1.68, "density_g_per_cm3": 4.3, "volume_Å3_per_atom": 31.89, "magnetic_order": "none", "formation_energy_with_spin_orbit_eV_per_atom": -1.015, "band_gap_with_spin_orbit_eV": 1.51, "least_direct_gap_with_spin_orbit_eV": 1.6, "dimensions_of_bonding": 0, "is_polar": false, "nearest_neighbours_Å": {"Nb–Cl": 2.33, "Nb–Br": 2.43, "Nb–I": 2.63}, "neighbours": {"Nb": "1 Cl at 2.33 Å, 4 Br at 2.43 to 2.73 Å and 1 I at 2.63 Å [NbClBr₄I octahedron, uneven bonds, angles 80 to 101°]", "I": "1 Nb at 2.63 Å", "Br1": "1 Nb at 2.43 Å", "Br2": "1 Nb at 2.46 Å", "Br3": "2 Nb at 2.72 and 2.73 Å (100° apart)", "Cl": "1 Nb at 2.33 Å"}, "lowest_mixture_of_other_formulas": [{"formula": "NbBr5", "space_group": "Pnma", "share_of_atoms": 0.6, "formation_energy_eV_per_atom": -1.008, "structure_is_from": "the Materials Project"}, {"formula": "NbCl5", "space_group": "C2/m", "share_of_atoms": 0.2, "formation_energy_eV_per_atom": -1.579, "structure_is_from": "the Materials Project"}, {"formula": "NbI5", "space_group": "P-1", "share_of_atoms": 0.2, "formation_energy_eV_per_atom": -0.526, "structure_is_from": "the Materials Project"}], "energy_above_that_mixture_meV_per_atom": 9}, "notes_on_the_results": {"notes": ["DFT reaches this structure both by itself and after a learned potential has taken the relaxation's first steps. No distortion of lower symmetry was looked for, except any that an order of spins or orbitals brings, so the crystal may be unstable against one.", "Through its 1 I, 4 Br and 1 Cl, Nb shares an edge with 1 Nb.", "The strongest bonds, judged by their lengths, form separate Nb₂I₂Br₆Cl₂ groups, and the shortest contact between those is Br–Br at 3.70 Å.", "No moments survive from a start with parallel spins.", "The band gap is indirect, from the zone-boundary point k = (0.5, −0.5, 0) to a point near k = (0.24, 0.2, −0.32). The least direct gap lies at a point near k = (−0.54, 0.24, 0.42). Here k is in the reciprocal axes of the conventional cell.", "In our tests on crystals of molecules, so narrow a gap in r²SCAN+rVV10 was typically 25 to 40% narrower than HSE06's."]}, "run_times": {"relaxation_and_ground_state": ["The learned potential PET-MAD, first guess at the structure, which DFT may not use (12 atoms): 10 s on 4 vCPUs (Intel Xeon).", "r²SCAN+rVV10 single point, 2 runs (12 atoms, 24 k-points, spin-polarised): 9 to 10 s each on 16 vCPUs (Intel Xeon).", "r²SCAN+rVV10 single point (12 atoms, 18 k-points): 16 s on 4 vCPUs (Intel Xeon).", "r²SCAN+rVV10 relaxation, 4 runs (12 atoms): from 9 s (18 k-points, 5 steps) to 26 s (120 k-points, 2 steps) on 16 vCPUs (Intel Xeon), summing to 71 s.", "r²SCAN+rVV10 single point with band energies, 3 runs (12 atoms, 24 k-points): from 7 s (bands at 30 k-points) to 15 s (bands at 111 k-points) on 16 vCPUs (Intel Xeon), summing to 33 s.", "r²SCAN+rVV10 single point with band energies (12 atoms, 24 k-points, bands at 15 k-points): 25 s on 4 vCPUs (Intel Xeon).", "r²SCAN+rVV10+SOC single point with band energies, 2 runs (12 atoms, 18 k-points): 15 s (bands at 16 k-points) and 23 s (with a search for the band edges over many further k-points) on 16 vCPUs (Intel Xeon).", "Together these used 46 vCPU-minutes."]}}